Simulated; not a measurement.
{"formula": "Ca2MgWO6", "space_group": "P2_1/c", "property": "barrier to an ion's migration", "of": {"ion": "Mg", "charge": 2, "mechanism": "interstitial", "path": "the easiest"}, "method": {"name": "HSE06 in a supercell, on paths from nudged elastic bands in the learned potential PET-MAD", "program": "The DFT code, with UPET 0.3.1 and ASE 3.30 for the paths", "known_error": "In our tests on 21 barriers of charged defects in insulators, nearly all of them vacancies, HSE06 missed the measured one by 0.16 eV on average and was too low in 17, where r²SCAN missed by 0.13 eV."}, "notes": ["The barrier is the least energy, above the lowest form of one isolated interstitial, at which the hops that were found join into an endless path. The energy to make the interstitial, its binding to other defects, and zero-point motion are left out.", "The supercell has 80 atoms and repeats every 10.8 Å, with the crystal's lattice held. The interstitial is made by adding Mg²⁺, against a uniform background charge, so no polaron goes with it. The lattice is r²SCAN's, and HSE06's own could give another barrier. The potential has no notion of charge, so its own energies may be those of another charge.", "The potential's own figures, the hops' lengths and the size corrections come from structures that the learned potential PET-MAD relaxed and DFT didn't. The potential was trained on r²SCAN, and has no notion of charge.", "Each energy has its own size correction, for the strain between the defect and its periodic copies, which the potential finds in a cell of 320 atoms.", "HSE06 samples the supercell's whole zone with one special k-point.", "The search follows a limited number of forms and hops, and can miss a lower path.", "Fixed settings of the search for hops, unless a run says otherwise: BFGS relaxes the defect's forms to 0.015 eV/Å or for 150 steps, whichever comes first. Each hop is first relaxed halfway along, in up to 5 of the roomiest ways past the atoms in between. Only hops that may bear on a barrier, and a few more, get a band, by one of those ways. Another way gets one only if its middle lies below that band's top, so a lower way can be missed. A band starts with 5 to 9 images between its ends, and has springs of 1 eV/Å² and the improved tangent. FIRE moves it to 0.3 eV/Å or for 25 steps, and then, with its top image climbing and looser limits for the others, to 0.04 eV/Å or for 80 steps. A band that passes a resting place is split there. A top image that hasn't settled is then moved on its own, by BFGS. A hop is given up if its ends relax to other places, if over 0.12 eV/Å is left on its top image, or if an atom jumps over 2.2 Å between images. In a larger cell BFGS relaxes each form and saddle to 0.01 eV/Å or for 110 steps, with a saddle kept from moving along its unstable mode, or along its band if none is found. It counts as lost there if its fastest atom's distance to one of its 4 nearest neighbours changes by over 0.3 Å. Any band still running 120 minutes into the search is stopped, and so is any relaxation at 180 minutes.", "Fixed settings of the denser bands in PET-MAD: up to 12 hops that still have no saddle, and may decide the easiest path or the barrier that was asked for, get such bands from two starts, and keep the lower. Those have 7 to 35 images between their ends, whatever number the run has set, and springs of 5 eV/Å². FIRE moves them whole for up to 250 steps, and only then do their top images climb, by BFGS. They are given up 220 minutes into the search, and in this potential the search's other two limits on time are 180 minutes longer than usual.", "Fixed settings of DFT's correction of a hop: it takes up to 10 quasi-Newton steps, which start from the potential's force constants and move no atom over 0.2 Å. They end once the next is predicted to change the energy by under 0.02 eV, or 0.06 after the last that is allowed, and that change is added. A saddle whose first forces reach 0.15 eV/Å (rms) is also tested by a step off it, if any step is left. HSE06 takes its own such steps after the semilocal functional's, from that one's geometry and force constants wherever it has settled the cell.", "The values leave out spin–orbit coupling.", "The remaining notes are on the crystal's structure and ground state.", "In a wide-gap oxide of Ti, V, Nb, Ta, Mo or W, the gap in r²SCAN is typically 0 to 15% below the measured edge of absorption, by our tests."], "caution": "Some of these results are doubtful; see the notes after them.", "structure": {"cell": {"a": 5.402, "b": 5.556, "c": 9.396, "beta": 124.95}, "sites": [["Ca", "4e", 0.2362, 0.0509, 0.7478], ["Mg", "2a", 0, 0, 0], ["W", "2d", 0.5, 0, 0.5], ["O", "4e", 0.17, 0.1953, 0.4563], ["O", "4e", 0.2589, 0.7162, 0.4509], ["O", "4e", 0.3483, 0.0276, 0.2595]], "relaxed_in": "r²SCAN", "starting_structure": "a measured one from the Crystallography Open Database"}, "values": {"barrier_eV": 1.0, "path_crosses_the_crystal": "along ⟨111⟩, or along a like direction in a separate row", "hops_calculated_in_DFT": [{"between": "form C and form C", "length_Å": 2.01, "direction": "along ⟨1 1 −1⟩", "saddle_above_the_lowest_form_eV": 1.0}, {"between": "form A and form B", "length_Å": 2.91, "saddle_above_the_lowest_form_eV": 1.16}, {"between": "form B and form D", "atoms_move_by_Å": [3.15, 1.42], "saddle_above_the_lowest_form_eV": 1.17}], "neighbours_of_the_moving_ion": {"at_the_limiting_saddle": "4 O at 1.86 to 2.00 Å and 2 Ca at 2.55 Å", "nearest_other_atom_there": "Mg at 2.75 Å", "nearest_O_there_had_they_not_moved": "1.63 to 2.32 Å"}, "size_correction_in_the_barrier_eV": -0.01, "by_the_learned_potential_alone": {"barrier_eV": 0.99, "energies_along_the_limiting_hop_without_size_correction_eV": [0.61, 0.68, 0.88, 1.0, 0.89, 0.69, 0.61], "limiting_hop_bows_by_Å": 0.1}}, "ground_state": {"method": "r²SCAN", "program": "dft", "energy_above_hull_meV_per_atom": 0, "magnetic_order": "none"}, "notes_on_the_results": {"notes": ["As the potential relaxes it, without DFT, the interstitial can rest in several forms. Form A is at (0.29, 0.75, 0.20), with 5 O at 1.86 to 2.14 Å, 2 Ca at 2.42 to 2.79 Å and 1 Mg at 2.47 Å. Form B, which is 0.55 eV higher, is at (0.01, 0.87, 0.24), with 5 O at 1.93 to 2.22 Å, 1 more O at 2.28 Å, 2 Ca at 2.49 to 2.83 Å, 2 W at 2.67 to 3.03 Å and 1 Mg at 2.57 Å (1 atom of Ca has moved 1.1 Å). Form C, which is 0.61 eV higher, is at (0.44, 0.08, 0.07), with 4 O at 1.87 to 1.90 Å, 1 Ca at 2.42 Å and 1 Mg at 2.42 Å. Form D, which is 0.58 eV higher, is a pair of Mg atoms 2.86 Å apart, in place of one on a site of Mg.", "The path also needs 2 other kinds of hop, with lower saddles, which this calculation left to the potential.", "For comparison, r²SCAN by the DFT code puts the limiting saddle 1.02 eV above the same form of the interstitial, with the same correction for the cell's size, where HSE06 has 1.00.", "On the interstitial as r²SCAN had relaxed it, HSE06 found forces of 0.25 eV/Å (rms), and took 1 step, which moved atoms by up to 0.02 Å. On the saddle as r²SCAN had relaxed it, HSE06 found forces of 0.25 eV/Å (rms), and took 1 step, which moved atoms by up to 0.03 Å.", "Of 25 candidate hops, the potential has a finished band for 18. The search dropped 3 of the 25 beforehand, for lying over about 5 eV halfway or for sliding to another resting place. With no correction for the cell's size, it has the limiting hop's top at 1.00 eV. The lowest hops that this calculation left to the potential are one from form A to form C, of 2.03 Å, with its top at 0.63 eV; one from form A to form D, in which 2 atoms move together, by 1.42 and 0.77 Å, at 0.72 eV; one from form A to form B, of 1.94 Å, at 1.37 eV. Those with no finished band include one from form A to form D, in which 2 atoms move, by 3.24 and 1.42 Å, whose roughly relaxed middle lies at 1.34 eV.", "In the supercell the potential has 1.00 eV for the saddle that limits its own easiest path, and on the same structures, with no atom moved, a second potential, PET-OMat, has 1.02 eV."]}, "run_times": {"this_property": ["HSE06 single point, 12 runs: from 11 s (20 atoms, 18 k-points) to 47 s (81 atoms, 1 k-point, charged cell) on 16 vCPUs (AMD EPYC), summing to 7.1 min.", "r²SCAN single point, 12 runs: from 5 s (20 atoms, 18 k-points) to 30 s (81 atoms, 1 k-point, charged cell) on 4 vCPUs (AMD EPYC), summing to 4.9 min.", "The learned potential PET-MAD, relaxations and nudged elastic bands for an interstitial's hops, then single points of the smaller cell in PET-OMat (81 atoms, at least 18 paths, minima and saddles relaxed again with 321 atoms): 3.6 h on 16 vCPUs (AMD EPYC).", "The learned potential PET-MAD, finite-difference Hessian to precondition DFT's steps, 4 runs (81 atoms): 76 s to 1.9 min each on 4 vCPUs (AMD EPYC), summing to 6.8 min.", "Together these used 60 vCPU-hours."]}}